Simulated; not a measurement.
{"conductor": "MoP (WC type)", "boundary": "(10-14) twin boundary", "disorientation_deg": 67, "series": ["The resistance of grain boundaries in MoP (WC type): twins by 180° on planes through [1-210]", "The resistance of grain boundaries in MoP (WC type): twins by 180° about the boundary's normal", "The resistance of the (10-14) twin boundary in WC type conductors"], "method": "Landauer transmission at zero bias between two semi-infinite perfect crystals, from plane-wave PAW DFT in our DFT code, in r²SCAN, PBEsol and LAK (the meta-GGA of Lebeda, Aschebrock and Kümmel), all on one structure. The junction's potential comes from a slab of 250 atoms, with about 15 Å or more of each crystal, k-points that span 57 Å or more, Fermi–Dirac occupations at 300 K and no search for lower electronic states. Each crystal's potential comes from a bulk run of its own. The plane waves fade out smoothly around 450 eV in r²SCAN, 300 eV in PBEsol and 570 eV in LAK. The conductance per area, G, is averaged over the electrons' energies at 300 K, with the atoms at rest, and is summed over 128 inequivalent k-points in r²SCAN, which the program refined. With G₁ and G₂ the perfect crystals' ballistic conductances, the specific resistance is 1/G − (1/G₁ + 1/G₂)/2, a formula that takes the arriving electrons' directions to be randomised. 1 fΩ m² is 10⁻¹⁵ Ω m². In r²SCAN, PBEsol and LAK we left out the program's second self-consistent run, at 300 K and on refined k-points.", "structure_found_by": "The clean boundary is flat, ordered and at 0 K. 2,125 trials on interatomic potentials, ranked by the learned potential PET-MAD, proposed its forms, at the crystal's own composition. r²SCAN relaxed the best in a periodic bicrystal, whose boundaries are about 12 Å apart, and this is the lowest that ended soundly, or the simplest that ties with it. It was then set between two perfect crystals at r²SCAN's lattice, which were held at the offset of that bicrystal's grains, and r²SCAN relaxed the 18 Å between them again, in a slab with about 7 Å or more of each.", "tests": "On 15 ordered grain boundaries in 11 conductors, 25 Å of each crystal in the slab changed the resistance by at most 0.5%. Relaxing a region about 10 Å thicker around each of those boundaries changed its resistance by at most 2%. As a second code, SIESTA with TBtrans repeated 200 of our smaller ordered boundaries in PBEsol, on the same structures and by the same formula. Of those, 95 had a guest, and 183 were drawn at random. It gave no result on 2 more. Our DFT code's whole resistance differed from SIESTA's by a median 1.3%, and by at most 20%.", "lab_check": "We found no usable measurement of the resistance of a boundary or fault in such a compound. On elemental metals' clean boundaries this method missed its lab check, as in earlier studies, since real polycrystals resisted up to several times as much.", "doubts": ["Some of these results are doubtful; see the notes after them."], "results": {"r²SCAN": {"specific_resistance_fOhm_m2": 1.81, "conductance_per_fOhm_m2": 0.3152, "perfect_crystal's_ballistic_conductance_per_fOhm_m2": 0.731, "percent_of_channels_reflected": 56.9, "program's_estimate_of_the_k_sum's_error_in_the_conductance_percent": 0.8}, "PBEsol": {"specific_resistance_fOhm_m2": 1.72, "conductance_per_fOhm_m2": 0.3271, "perfect_crystal's_ballistic_conductance_per_fOhm_m2": 0.746, "percent_of_channels_reflected": 56.2, "program's_estimate_of_the_k_sum's_error_in_the_conductance_percent": 0.7}, "LAK": {"specific_resistance_fOhm_m2": 1.92, "conductance_per_fOhm_m2": 0.3017, "perfect_crystal's_ballistic_conductance_per_fOhm_m2": 0.718, "percent_of_channels_reflected": 58.0, "program's_estimate_of_the_k_sum's_error_in_the_conductance_percent": 0.8}}, "range_across_methods_as_percent_of_their_mean": 11.3, "resistivity_that_one_such_boundary_across_a_line_every_10_nm_would_add_uOhm_cm": {"r²SCAN": 18.1, "PBEsol": 17.2, "LAK": 19.2}, "copper_calculated_likewise": {"boundary": "Σ5 (210)[001] symmetric tilt boundary", "specific_resistance_fOhm_m2": {"r²SCAN": 0.142, "PBEsol": 0.14, "LAK": 0.146}, "this_boundary's_over_that": {"r²SCAN": 13, "PBEsol": 12, "LAK": 13}}, "the_boundary": {"about": "In r²SCAN, for the clean boundary in the periodic bicrystal. A bond joins unlike atoms within 3.07 Å. An atom is disturbed if its neighbours lie, as a root mean square, over a tenth of the shortest bond from their places in either grain.", "lattice_constants_A": [3.235, 3.235, 3.181], "energy_J_m2": 1.657, "excess_volume_A3_per_A2": 0.35, "repeat's_area_A2": 75.4, "the_boundary's_plane_is": "no mirror or glide plane", "disturbed_atoms_per_nm2": 39.8, "net_bonds_missing_per_nm2": 13.3, "shortest_distances_A": {"bicrystal": {"Mo–Mo": 2.77, "Mo–P": 2.37, "P–P": 2.66}, "bulk": {"Mo–Mo": 3.18, "Mo–P": 2.45, "P–P": 3.18}}}, "its_electrons": {"method": "r²SCAN", "percent_reflected_at_0.15_eV_below_the_Fermi_level_at_it_and_0.15_eV_above": [59, 56, 59], "least_and_most_Bader_charge_e": {"between_the_crystals": {"P": [-0.94, -0.59], "Mo": [0.62, 0.87]}, "in_the_lower_crystal": {"Mo": 0.81, "P": -0.82}}}, "structure": {"repeat_in_the_plane_A": [[6.4705, 0.0, 0.0], [3.2352, 11.65, 0.0]], "lower_crystal": {"fills_the_heights_below_A": 2.954, "vectors_A": [[-3.2352, 0.0, 0.0], [0.0, -11.65, 0.0], [1.6176, 2.6953, 0.7651]], "atoms_A": [["Mo", 8.088, 3.395, 4.357], ["P", 6.47, 3.859, 6.142]]}, "atoms_between_A": [["P", 3.235, 4.736, 3.071], ["P", 6.47, 4.736, 3.072], ["Mo", 6.47, 0.687, 3.589], ["Mo", 3.235, 0.689, 3.587], ["P", 4.852, 7.432, 3.855], ["P", 8.089, 7.432, 3.855], ["Mo", 1.617, 3.394, 4.337], ["Mo", 4.853, 3.394, 4.337], ["P", 6.47, 10.108, 4.63], ["P", 3.235, 10.108, 4.63], ["Mo", 3.235, 6.099, 5.122], ["Mo", 6.47, 6.101, 5.122], ["P", 4.853, 1.15, 5.353], ["P", 1.617, 1.15, 5.353], ["Mo", 4.851, 8.791, 5.924], ["Mo", 8.09, 8.791, 5.924], ["P", 6.47, 3.87, 6.099], ["P", 3.235, 3.862, 6.1], ["Mo", 6.47, 11.483, 6.651], ["Mo", 3.235, 11.476, 6.656], ["P", 4.85, 6.559, 6.92], ["P", 8.091, 6.559, 6.92], ["Mo", 1.61, 2.516, 7.356], ["Mo", 4.86, 2.516, 7.356], ["P", 6.47, 9.26, 7.733], ["P", 3.235, 9.264, 7.744], ["Mo", 3.235, 5.18, 8.161], ["Mo", 6.47, 5.191, 8.164], ["P", 4.853, 0.306, 8.446], ["P", 1.617, 0.306, 8.446], ["Mo", 4.854, 7.924, 9.025], ["Mo", 8.087, 7.924, 9.025], ["P", 3.235, 2.906, 9.112], ["P", 6.47, 2.937, 9.123], ["Mo", 6.47, 10.642, 9.728], ["Mo", 3.235, 10.675, 9.753], ["P", 1.622, 5.658, 9.929], ["P", 4.848, 5.658, 9.929], ["Mo", 4.839, 1.723, 10.422], ["Mo", 1.631, 1.723, 10.422], ["P", 3.235, 8.424, 10.797], ["P", 6.47, 8.398, 10.804], ["Mo", 3.235, 4.144, 11.167], ["Mo", 6.47, 4.157, 11.169], ["P", 4.86, 11.269, 11.563], ["P", 8.081, 11.269, 11.563], ["P", 6.47, 6.252, 12.344], ["P", 3.235, 6.228, 12.371], ["Mo", 3.235, 1.269, 12.613], ["Mo", 6.47, 9.91, 12.701], ["Mo", 3.235, 9.913, 12.759], ["P", 4.857, 3.221, 12.79], ["P", 1.614, 3.221, 12.79], ["Mo", 8.085, 7.418, 13.639], ["Mo", 4.856, 7.418, 13.639], ["P", 6.47, 0.589, 13.843], ["Mo", 6.47, 4.644, 14.237], ["Mo", 3.235, 4.646, 14.26], ["P", 4.891, 9.646, 14.528], ["P", 8.05, 9.646, 14.528], ["Mo", 4.837, 2.014, 14.971], ["Mo", 1.633, 2.014, 14.971], ["P", 3.235, 6.868, 15.332], ["P", 6.47, 6.867, 15.335], ["Mo", 6.47, 10.969, 15.791], ["Mo", 3.235, 10.922, 15.82], ["P", 1.605, 4.203, 16.002], ["P", 4.865, 4.203, 16.002], ["Mo", 4.856, 8.259, 16.597], ["Mo", 8.085, 8.259, 16.597], ["P", 3.235, 1.527, 16.723], ["P", 6.47, 1.537, 16.785], ["Mo", 6.47, 5.524, 17.336], ["Mo", 3.235, 5.52, 17.34], ["P", 8.062, 10.484, 17.583], ["P", 4.879, 10.484, 17.583], ["Mo", 1.631, 2.854, 18.073], ["Mo", 4.839, 2.854, 18.073], ["P", 3.235, 7.778, 18.353], ["P", 6.47, 7.779, 18.357], ["Mo", 3.235, 0.188, 18.847], ["Mo", 6.47, 0.163, 18.851], ["P", 1.619, 5.078, 19.113], ["P", 4.851, 5.078, 19.113], ["Mo", 4.856, 9.125, 19.634], ["Mo", 8.085, 9.125, 19.634], ["P", 6.47, 2.394, 19.859], ["P", 3.235, 2.397, 19.869], ["Mo", 3.235, 6.42, 20.39], ["Mo", 6.47, 6.415, 20.388], ["P", 8.086, 11.358, 20.642], ["P", 4.855, 11.358, 20.642], ["Mo", 1.619, 3.726, 21.148], ["Mo", 4.852, 3.726, 21.148]], "upper_crystal": {"fills_the_heights_above_A": 21.284, "vectors_A": [[3.2352, 0.0, 0.0], [0.0, 11.65, 0.0], [-1.6176, -2.6953, 0.7651]], "atoms_A": [["Mo", 1.618, 8.255, 16.565], ["P", 3.235, 7.791, 18.351]]}}, "notes_on_the_results": {"doubts": ["Few or none of the search's random starts led straight to this form, so a lower one may well exist.", "In the transmission's longer slab r²SCAN leaves a force of 0.13 eV/Å on a relaxed atom."]}, "run_times": ["r²SCAN relaxation between two leads, in our DFT code (166 atoms): 163 s on 32 vCPUs (AMD EPYC).", "r²SCAN transmission in our DFT code (250 atoms): 153 s on one H100.", "PBEsol transmission in our DFT code (250 atoms): 159 s on one H100.", "LAK transmission in our DFT code (250 atoms): 201 s on one H100."]}